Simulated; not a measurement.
{"formula": "CaUBr6", "space_group": "C2/c", "property": "band gap", "method": {"name": "HSE06, without phonons or spin–orbit coupling", "program": "dft", "known_error": "We have no test on such magnets, and in our tests on four magnetic dioxides of actinides HSE06 missed the measured gap by 0.3 eV on average."}, "notes": ["The least direct gap is taken within one spin.", "HSE06's band edges were sought on its k-mesh, at points where the ground state's bands lie at or near their edges, and where its own levels pointed to a narrower gap. So a place that symmetry doesn't fix is usually taken from those bands, and is only rough.", "Spin–orbit coupling, which is left out, splits a partly filled f shell, and may change this gap markedly.", "Coordinates of k are in the reciprocal axes of the conventional cell.", "The remaining notes are on the crystal's structure and ground state.", "A partly filled 5f shell has several states in r²SCAN, and a calculation can end in one that is up to 0.1 eV per atom above the lowest, with another gap and another ranking of the magnetic orders.", "The ground state's moments on uranium are the spins alone, without the orbital moments that spin–orbit coupling brings. The real moments on uranium, and their order, may be quite different, or they may vanish.", "r²SCAN puts the filled 5f levels of uranium too high and the empty ones too low, so the real gap may be much wider than r²SCAN's, as it was by 1.5 to 2 eV in our tests of three dioxides.", "r²SCAN+rVV10 can choose the wrong magnetic order, or give one to a crystal that really has none."], "caution": "The crystal's structure or ground state is in some doubt; see the notes after the results.", "structure": {"cell": {"a": 7.174, "b": 12.389, "c": 12.951, "beta": 100.66}, "sites": [["Ca", "4e", 0, 0.0835, 0.25], ["U", "4e", 0, 0.4165, 0.25], ["Br", "8f", 0.1067, 0.2556, 0.1222], ["Br", "8f", 0.1233, 0.425, 0.6259], ["Br", "8f", 0.1393, 0.0791, 0.6242]], "relaxed_in": "r²SCAN+rVV10", "starting_structure": "a guess, made by putting other elements into another crystal's structure, and relaxing or resizing it with learned potentials"}, "values": {"band_gap_eV": 3.04, "gap_type": "indirect", "valence_top_at": "near k = (0.32, 1, −0.37)", "conduction_bottom_at": "Γ", "least_direct_gap_eV": 3.07, "least_direct_gap_at": "Γ", "band_gap_with_spin_orbit_eV": null}, "ground_state": {"method": "r²SCAN+rVV10", "program": "dft", "energy_above_hull_meV_per_atom": 13, "band_gap_eV": 1.03, "band_gap_with_spin_orbit_eV": 0.79, "magnetic_order": "ferromagnetic", "kind_of_order_is_decided_in_this_method": false}, "notes_on_the_results": {"notes": ["Both edges belong to the majority spin.", "HSE06 with spin–orbit coupling isn't set up here for magnets. The change that the coupling makes in r²SCAN+rVV10 would leave a gap of 2.80 eV, but what it does to this partly filled shell there needn't hold in HSE06.", "The remaining notes are on the crystal's structure and ground state.", "The magnetic order is undecided, since the lowest states are too close to rank with confidence."]}, "run_times": {"this_property": ["HSE06 single point with band energies, 2 runs (16 atoms, 12 k-points, bands at 7 k-points, spin-polarised): 8.2 to 14 min each on 16 vCPUs (AMD EPYC).", "PBEsol+U single point, 2 runs (16 atoms, 9 k-points, spin-polarised): 10 to 13 s each on 4 vCPUs (AMD EPYC).", "PBEsol+U search for the lowest filling of the orbitals (16 atoms, 9 k-points, spin-polarised, light settings): 5.3 min on 4 vCPUs (Intel Xeon).", "Together these used 6.2 vCPU-hours."]}}